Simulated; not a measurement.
{"formula": "Na3PS4", "space_group": "P-42_1c", "property": "elastic stiffness", "method": {"name": "r²SCAN, from the stresses under small strains with the atoms relaxed, at 0 K", "program": "dft", "known_error": "In our tests of r²SCAN on semiconductors and insulators without moments, the bulk modulus was typically 6% from the measured one (167 crystals), and the shear modulus 4%, mostly too high (57)."}, "notes": ["The remaining notes are on the crystal's structure and ground state.", "The gap in r²SCAN is typically 20 to 30% too narrow, by our tests."], "caution": "Some of these results are doubtful; see the notes after them.", "structure": {"cell": {"a": 6.925, "c": 7.114}, "sites": [["Na", "2a", 0, 0, 0], ["Na", "4d", 0, 0.5, 0.0844], ["P", "2b", 0, 0, 0.5], ["S", "8e", 0.151, 0.1914, 0.3349]], "relaxed_in": "r²SCAN", "starting_structure": "a measured one from the Crystallography Open Database"}, "values": {"bulk_modulus_GPa": null, "shear_modulus_GPa": null, "young_modulus_GPa": null, "poisson_ratio": null, "elastically_stable": null, "elastic_constants_GPa": null, "density_g_per_cm3": 2.22}, "measured": ["Measured on Na3PS4 (cubic, I-43m): density 2.2 g/cm³ (approximate value)."], "ground_state": {"method": "r²SCAN", "program": "dft", "energy_above_hull_meV_per_atom": 0, "magnetic_order": "none"}, "notes_on_the_results": {"notes": ["A strain of about 1% moves atoms by up to 0.15 Å, too far for the stresses to be taken as linear in it, so there are no reliable elastic constants. The crystal is very soft along that motion, or unstable. Atoms of the site Na1, counting that element's sites in the structure's order, move furthest, one of them roughly along a, under the strain ε₂ = −1%, ε₅ = +1.5% (x along a and y in the plane of a and b).", "A linear fit to the stresses all the same gives, in GPa, C₁₁ = 52.1, C₁₂ = 12.3, C₁₃ = 17.5, C₃₃ = 42.8, C₄₄ = 3.2, C₆₆ = 13.4 (atoms relaxed under strains of about 1%, x along a and y in the plane of a and b). Hill's mean of those gives a bulk modulus of 26.8 GPa and a shear modulus of 8.4 GPa. These numbers may be far off, and don't count as results.", "The remaining notes are on the crystal's structure and ground state.", "An estimate puts this formula's other structure higher. It rests on a stored DFT result in the DFT code's r²SCAN+rVV10, shifted by a fit to the scale of the DFT code's r²SCAN. Only the shift depends on a structure that a learned potential relaxed."]}, "run_times": {"this_property": ["r²SCAN relaxation in a fixed cell for the elastic constants, 4 runs (16 atoms, 54 k-points): from 14 s (5 steps) to 24 s (6 steps) on 16 vCPUs (AMD EPYC), summing to 77 s."]}}